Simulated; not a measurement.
{"formula": "Mg2InTaN4", "space_group": "I-42m", "property": "electric field gradients and quadrupole couplings", "method": {"name": "r²SCAN", "program": "dft", "known_error": "In our tests on 74 crystals, 83 quadrupole couplings of various elements lay typically 10% from the measured ones, and within 25% four times in five, though small ones can be far off."}, "notes": ["The gradients are for atoms at rest. Vzz is the tensor's principal value of largest size. A coupling is the size of eQVzz/h, for the isotope's tabulated quadrupole moment Q (Stone, IAEA, INDC(NDS)-0833, 2021).", "Spin–orbit coupling is left out, which can move the gradients at and beside In and Ta. In our tests it moved some heavy elements' by next to nothing, and Bi's in Bi₂Se₃ by over half.", "The remaining notes are on the crystal's structure and ground state.", "The gap in r²SCAN is typically 20 to 30% too narrow, by our tests."], "structure": {"cell": {"a": 4.803, "c": 9.515}, "sites": [["Mg", "4d", 0, 0.5, 0.25], ["In", "2a", 0, 0, 0], ["Ta", "2b", 0, 0, 0.5], ["N", "8i", 0.2306, 0.2306, 0.3781]], "relaxed_in": "r²SCAN", "starting_structure": "a calculated one from the Alexandria database"}, "values": {"sites": {"Mg": {"Vzz_1e21_V_per_m2": -0.175, "asymmetry": 0.0, "isotope": "25Mg", "quadrupole_coupling_size_MHz": 0.843, "highest_NQR_line_MHz": 0.253}, "In": {"Vzz_1e21_V_per_m2": 4.95, "asymmetry": 0.0, "Vzz_axis": "along c", "isotope": "115In", "quadrupole_coupling_size_MHz": 92.4, "highest_NQR_line_MHz": 15.4}, "Ta": {"Vzz_1e21_V_per_m2": 2.57, "asymmetry": 0.0, "isotope": "181Ta", "quadrupole_coupling_size_MHz": 197, "highest_NQR_line_MHz": 42.3}, "N": {"Vzz_1e21_V_per_m2": 3.28, "asymmetry": 0.23, "isotope": "14N", "quadrupole_coupling_size_MHz": 1.62, "highest_NQR_line_MHz": 1.31}}}, "ground_state": {"method": "r²SCAN", "program": "dft", "energy_above_hull_meV_per_atom": 66, "magnetic_order": "none"}, "notes_on_the_results": {"notes": ["By Löwdin's projections, In's p orbital along the axis of Vzz holds 0.52 electrons, and the two across it 0.51 each on average. These counts move charge from anions to cations, so they compare only between sites with like neighbours, and to about 0.03 electron. In our tests an imbalance of under 0.2 electron followed the gradient poorly."]}, "run_times": {"this_property": ["r²SCAN single point with electric field gradients (8 atoms, 400 k-points): 10 s on 4 vCPUs (AMD EPYC).", "r²SCAN single point (8 atoms, 400 k-points): 10 s on 4 vCPUs (AMD EPYC).", "Together these used 80 vCPU-seconds."]}}